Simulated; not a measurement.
{"material": "amorphous SiO₂/largely crystalline HfO₂ with an oxide layer of Sr", "family": "dipole layers between amorphous silica and largely crystalline hafnia", "design": {"dopant": "Sr", "codopant": null, "share": 50}, "added_cations_1e14_per_cm2": {"Sr": 7.26}, "method": "Learned potentials made this structure. NEP89 quenched the two films, and PET-MAD relaxed them, and then, with every mass set to 25 u, melted the middle of the stack at 5000 K, held it at 3200 K for 4.5 ps, cooled it to 1400 K in 9 ps and then to 100 K, and relaxed it. r²SCAN at 500 eV (PAW, Γ point, dipole correction) then relaxed it for up to 12 steps, towards 0.12 eV/Å. Atoms tagged 0 stayed where the potentials put them, and those tagged 2 moved as one body. The undoped stacks' and crystalline oxides' values were calculated beforehand in the DFT code, with the same PAW files. A threshold shift is the vacuum step of a blank, which is the same stack with a layer of HfO₂, less this stack's.", "check_against_measurements": "This method missed its check: for six elements, differences between mean shifts were 0.32 V off, where 0.25 was allowed and predicting no change gives 0.44. That supports a large change's direction, and not its size. The other quantities are unchecked. Measured with Sr alone, in other stacks: the most negative of five caps of unknown dose (Kirsch et al., Applied Physics Letters, 2008), whose shifts were 0.25 to 0.6 V in size (Sivasubramani et al., VLSI Symposium 2007).", "limits": "There is no silicon channel, gate metal or fixed charge, and the layer was put at the interface by hand. The potentials have no explicit long-range electrostatics. PET-MAD's energies favour large dipoles more than r²SCAN's do, so it probably exaggerates differences between layers. The slab's free faces can set its gap. The melt's height is fixed by an assumed volume for each oxide, which the added thickness mostly repeats.", "note": "This is one small glass. Its step scatters from glass to glass by 0.6 to 1.2 V, depending on the layer, so only the mean of many is a prediction. A state's shares are as the DFT code divides it among the atoms, and another division would give other shares.", "zero_of_the_shifts": "The blank only adds HfO₂ to HfO₂, which should shift nothing, yet its vacuum step lies 0.26 ± 0.05 V from that of the stack with no layer, for an unknown cause. So the zero of these shifts is unsure by about that much, and those from the blank were mostly more negative than the measured ones.", "threshold_shift_of_all_cells_V": {"mean": -1.185, "standard_error": 0.085, "cells": 127, "mean_from_the_stack_with_no_layer": -0.909}, "r2SCAN": {"vacuum_step_hafnia_less_silica_eV": -1.013, "slab_gap_eV": 4.301, "highest_filled_state_shares": {"Si": 0.04, "O": 0.94, "Hf": 0.0, "Sr": 0.01}, "lowest_empty_state_shares": {"Si": 0.0, "O": 0.39, "Hf": 0.61, "Sr": 0.0}, "threshold_shift_V": -0.383, "largest_force_left_eV_per_angstrom": 0.11, "dopants": {"Sr": {"effective_coordination_number": 5.0, "oxygen_bond_angstrom": 2.511, "share_of_its_oxygens_on_Si": 0.52, "share_of_its_oxygens_on_Hf": 0.56}}, "Si_O_Si_bridges": 42, "oxygens_on_one_Si": 12, "O_O_bonds": 0}, "structure_from_the_learned_potentials": {"cell_angstrom": [10.5, 10.5, 29.0], "elements": "Si O O Si O O O O O O O O O O Si O O O O Si O Si O Si O O O Si O O Si O Si Si O O O O O Si O O Si Si Si Si Si O O O O O O Si Si O O O Si Si Si Si O O O O O O Si Si O O O O Hf O O Hf Hf O O Hf O O O O O Hf Hf O O Hf Hf O O Hf O O O O O Hf O O O Hf Hf Hf O O Hf O O O Hf O O O O O O O O Hf O Hf Hf Hf Hf O O O O O O O O Hf Hf Hf Hf O O O O O O Sr Sr Sr O O Sr O Sr Sr Sr O O Sr", "tags": "1001111100110100100000001010110110011001000101000001100100111100111110012212212222211111122211212111212122211212122211221122112121112212122211111111111111111111", "positions_angstrom": [[5.407, 5.223, 9.987], [6.033, 1.217, 6.383], [3.886, 8.082, 8.698], [10.468, 4.656, 14.418], [0.621, 2.47, 11.417], [2.15, 8.196, 12.469], [0.002, 0.846, 9.291], [6.866, 4.629, 10.346], [4.447, 2.524, 8.109], [1.002, 2.716, 5.346], [4.983, 0.087, 16.18], [6.763, 1.973, 10.549], [8.086, 0.843, 8.068], [1.521, 8.019, 9.889], [3.244, 1.565, 8.639], [6.092, 9.52, 7.915], [0.26, 4.653, 12.734], [9.304, 9.105, 8.117], [6.905, 5.936, 6.111], [1.547, 9.244, 5.95], [5.449, 5.414, 8.362], [9.769, 4.477, 8.578], [0.288, 3.91, 7.478], [2.596, 6.413, 6.072], [7.346, 8.284, 11.799], [10.462, 9.365, 5.67], [8.552, 10.09, 10.412], [6.982, 0.121, 7.085], [1.282, 3.924, 15.033], [4.196, 4.5, 10.699], [2.14, 1.703, 5.96], [8.71, 3.408, 11.635], [3.457, 7.633, 13.294], [4.805, 9.402, 8.886], [7.857, 9.764, 6.016], [8.729, 3.284, 9.062], [9.133, 3.837, 14.864], [8.753, 5.523, 7.888], [1.642, 5.239, 5.474], [5.287, 1.49, 15.225], [5.622, 3.816, 6.21], [9.032, 7.354, 6.054], [8.516, 5.862, 6.324], [8.705, 9.213, 11.757], [4.952, 2.414, 6.558], [1.037, 1.189, 10.494], [9.152, 8.893, 6.482], [4.192, 6.049, 6.053], [2.104, 0.169, 5.408], [2.278, 7.878, 5.368], [9.487, 4.816, 5.463], [2.556, 1.692, 10.092], [10.079, 8.299, 11.699], [5.515, 5.344, 6.726], [2.284, 7.912, 8.45], [5.361, 9.41, 10.433], [2.138, 6.531, 7.628], [2.01, 1.713, 7.597], [9.137, 0.001, 8.969], [1.129, 8.68, 11.322], [10.226, 3.875, 11.418], [7.67, 3.237, 10.332], [3.814, 0.082, 8.476], [1.738, 9.137, 7.553], [0.005, 4.764, 10.047], [8.695, 10.087, 13.084], [3.357, 6.064, 13.519], [4.1, 1.541, 14.111], [5.812, 8.074, 11.326], [0.465, 4.179, 5.888], [3.65, 2.209, 5.611], [5.556, 6.778, 10.501], [7.4, 10.184, 23.588], [2.152, 3.173, 23.605], [7.613, 8.45, 19.464], [2.152, 10.178, 23.593], [4.595, 6.67, 23.654], [2.323, 8.547, 19.412], [6.024, 3.174, 22.114], [9.839, 3.177, 23.651], [7.399, 3.181, 23.581], [0.779, 10.179, 22.121], [9.841, 6.681, 23.645], [1.166, 5.374, 17.871], [8.788, 10.122, 19.589], [0.943, 10.145, 19.929], [6.286, 3.214, 19.96], [5.27, 3.086, 18.137], [7.805, 4.895, 19.504], [2.152, 6.681, 23.604], [4.596, 3.168, 23.649], [0.781, 3.18, 22.13], [2.207, 5.082, 19.539], [8.874, 3.215, 19.56], [10.165, 4.928, 21.836], [4.935, 10.328, 18.457], [2.188, 8.426, 21.642], [3.5, 10.18, 19.886], [6.251, 10.058, 19.995], [8.92, 5.283, 17.725], [7.436, 8.428, 21.636], [10.151, 6.779, 18.345], [10.163, 8.43, 21.83], [0.96, 6.738, 20.014], [2.191, 4.931, 21.648], [8.694, 8.429, 23.218], [3.444, 1.421, 23.227], [7.875, 1.456, 19.446], [3.446, 6.831, 19.593], [7.438, 4.936, 21.632], [2.179, 1.288, 19.515], [4.595, 10.171, 23.652], [8.803, 6.739, 19.846], [9.841, 10.179, 23.644], [8.691, 1.428, 23.216], [7.435, 1.429, 21.63], [6.7, 1.274, 14.499], [6.049, 8.4, 17.973], [10.164, 1.432, 21.832], [4.908, 1.422, 21.83], [3.826, 1.691, 18.406], [6.305, 6.664, 19.975], [4.913, 4.925, 21.839], [3.444, 8.42, 23.227], [3.868, 4.571, 18.517], [5.012, 6.416, 18.448], [8.691, 4.928, 23.219], [10.152, 10.156, 17.883], [6.026, 10.174, 22.119], [1.403, 3.194, 19.848], [6.37, 1.346, 18.133], [0.975, 8.36, 17.896], [2.188, 1.433, 21.642], [4.912, 8.422, 21.836], [10.37, 10.112, 15.858], [7.401, 6.68, 23.598], [1.249, 1.033, 17.761], [0.782, 6.679, 22.127], [6.03, 6.675, 22.124], [3.447, 4.922, 23.232], [5.235, 8.376, 15.962], [5.336, 2.892, 16.118], [4.692, 6.518, 16.482], [3.481, 8.389, 14.761], [6.378, 4.89, 17.982], [6.838, 7.706, 15.171], [1.212, 10.321, 11.35], [2.342, 6.026, 15.8], [10.412, 3.282, 17.458], [8.996, 1.375, 14.747], [10.382, 6.202, 14.929], [4.847, 8.212, 12.623], [2.376, 10.464, 15.751], [8.898, 8.33, 17.736], [7.258, 5.245, 15.752], [3.002, 3.858, 12.612], [9.162, 8.292, 14.879], [8.985, 1.297, 17.651], [3.572, 8.943, 17.676], [6.009, 0.713, 12.263]]}, "structure_after_r2SCAN": {"cell_angstrom": [10.5, 10.5, 29.0], "elements": "Si O O Si O O O O O O O O O O Si O O O O Si O Si O Si O O O Si O O Si O Si Si O O O O O Si O O Si Si Si Si Si O O O O O O Si Si O O O Si Si Si Si O O O O O O Si Si O O O O Hf O O Hf Hf O O Hf O O O O O Hf Hf O O Hf Hf O O Hf O O O O O Hf O O O Hf Hf Hf O O Hf O O O Hf O O O O O O O O Hf O Hf Hf Hf Hf O O O O O O O O Hf Hf Hf Hf O O O O O O Sr Sr Sr O O Sr O Sr Sr Sr O O Sr", "tags": "1001111100110100100000001010110110011001000101000001100100111100111110012212212222211111122211212111212122211212122211221122112121112212122211111111111111111111", "positions_angstrom": [[5.375, 5.19, 9.982], [6.033, 1.217, 6.383], [3.886, 8.082, 8.698], [10.684, 4.799, 14.31], [0.572, 2.478, 11.375], [2.258, 8.304, 12.386], [0.011, 0.867, 9.237], [6.858, 4.667, 10.367], [4.447, 2.524, 8.109], [1.002, 2.716, 5.346], [5.155, 0.318, 15.972], [6.847, 2.002, 10.567], [8.086, 0.843, 8.068], [1.504, 8.021, 9.872], [3.244, 1.565, 8.639], [6.092, 9.52, 7.915], [0.414, 4.728, 12.636], [9.304, 9.105, 8.117], [6.905, 5.936, 6.111], [1.547, 9.244, 5.95], [5.449, 5.414, 8.362], [9.769, 4.477, 8.578], [0.288, 3.91, 7.478], [2.596, 6.413, 6.072], [7.439, 8.146, 11.629], [10.462, 9.365, 5.67], [8.595, 10.093, 10.399], [6.982, 0.121, 7.085], [1.545, 4.139, 14.896], [4.185, 4.385, 10.627], [2.14, 1.703, 5.96], [8.746, 3.558, 11.66], [3.568, 7.779, 13.216], [4.805, 9.402, 8.886], [7.857, 9.764, 6.016], [8.742, 3.301, 9.092], [9.393, 3.937, 14.802], [8.753, 5.523, 7.888], [1.642, 5.239, 5.474], [5.376, 1.733, 15.035], [5.622, 3.816, 6.21], [9.032, 7.354, 6.054], [8.516, 5.862, 6.324], [8.711, 9.18, 11.719], [4.952, 2.414, 6.558], [1.023, 1.218, 10.455], [9.152, 8.893, 6.482], [4.192, 6.049, 6.053], [2.104, 0.169, 5.408], [2.278, 7.878, 5.368], [9.487, 4.816, 5.463], [2.548, 1.699, 10.08], [10.128, 8.323, 11.742], [5.515, 5.344, 6.726], [2.284, 7.912, 8.45], [5.418, 9.386, 10.394], [2.138, 6.531, 7.628], [2.01, 1.713, 7.597], [9.149, 0.01, 8.952], [1.154, 8.712, 11.296], [10.28, 3.936, 11.38], [7.703, 3.299, 10.375], [3.814, 0.082, 8.476], [1.738, 9.137, 7.553], [0.039, 4.806, 10.003], [8.586, 10.066, 13.03], [3.508, 6.211, 13.425], [4.128, 1.718, 13.982], [5.867, 8.047, 11.277], [0.465, 4.179, 5.888], [3.65, 2.209, 5.611], [5.412, 6.727, 10.581], [7.637, 10.439, 23.359], [2.389, 3.428, 23.376], [7.829, 8.694, 19.236], [2.389, 10.432, 23.364], [4.832, 6.924, 23.425], [2.541, 8.789, 19.182], [6.261, 3.428, 21.885], [10.076, 3.431, 23.422], [7.636, 3.435, 23.352], [1.016, 10.433, 21.892], [10.078, 6.935, 23.416], [1.349, 5.591, 17.686], [9.008, 10.362, 19.368], [1.158, 10.387, 19.696], [6.502, 3.462, 19.731], [5.467, 3.333, 17.914], [8.016, 5.129, 19.276], [2.389, 6.935, 23.375], [4.832, 3.422, 23.42], [1.018, 3.434, 21.901], [2.418, 5.325, 19.327], [9.074, 3.442, 19.322], [10.402, 5.182, 21.607], [5.133, 10.583, 18.252], [2.425, 8.68, 21.412], [3.714, 10.426, 19.68], [6.488, 10.334, 19.759], [9.123, 5.526, 17.518], [7.673, 8.682, 21.407], [10.356, 7.013, 18.144], [10.4, 8.684, 21.601], [1.182, 6.994, 19.792], [2.428, 5.185, 21.419], [8.931, 8.683, 22.989], [3.681, 1.675, 22.998], [8.065, 1.685, 19.213], [3.656, 7.076, 19.361], [7.675, 5.19, 21.403], [2.388, 1.536, 19.294], [4.832, 10.425, 23.423], [9.022, 6.986, 19.639], [10.078, 10.433, 23.415], [8.928, 1.683, 22.986], [7.672, 1.683, 21.401], [6.761, 1.574, 14.255], [6.253, 8.649, 17.755], [10.4, 1.686, 21.602], [5.145, 1.676, 21.601], [4.036, 1.949, 18.223], [6.531, 6.909, 19.747], [5.15, 5.179, 21.61], [3.681, 8.674, 22.998], [4.083, 4.811, 18.335], [5.226, 6.634, 18.243], [8.928, 5.182, 22.99], [10.361, 10.395, 17.676], [6.263, 10.428, 21.89], [1.618, 3.436, 19.634], [6.572, 1.603, 17.877], [1.186, 8.58, 17.657], [2.425, 1.687, 21.413], [5.149, 8.676, 21.607], [10.554, 10.338, 15.65], [7.638, 6.934, 23.368], [1.451, 1.276, 17.542], [1.019, 6.933, 21.898], [6.267, 6.929, 21.895], [3.684, 5.176, 23.003], [5.419, 8.597, 15.781], [5.418, 3.135, 15.901], [4.865, 6.758, 16.296], [3.576, 8.57, 14.655], [6.591, 5.12, 17.739], [7.018, 7.907, 15.004], [1.198, 10.35, 11.302], [2.519, 6.283, 15.688], [10.613, 3.494, 17.252], [9.049, 1.51, 14.585], [10.536, 6.346, 14.788], [4.989, 8.357, 12.612], [2.535, 10.694, 15.551], [9.097, 8.566, 17.518], [7.514, 5.441, 15.514], [3.116, 3.931, 12.693], [9.366, 8.456, 14.806], [9.172, 1.514, 17.415], [3.777, 9.19, 17.482], [6.002, 0.71, 12.188]]}, "run_times": ["melt and quench of 2 cells with the learned potential PET-MAD, 64 runs (160 atoms): 2,060 to 5,392 s each on 4 vCPUs (AMD EPYC, Intel Xeon).", "r²SCAN relaxation, 127 runs (160 atoms): 83 to 706 s each on 16 vCPUs (AMD EPYC, Intel Xeon).", "HSE06 single point, 4 runs (160 atoms): 406 to 810 s each on 16 vCPUs (AMD EPYC, Intel Xeon)."]}